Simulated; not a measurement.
{"formula": "C4H6O3S2", "space_group": "P2_1/c", "property": "refractive index and optical absorption", "method": {"name": "r²SCAN+rVV10 by independent particles, moved to HSE06's gap, without excitons, local fields, phonons or spin–orbit coupling", "program": "dft", "known_error": "In our tests on three crystals of molecules or rare-gas atoms the refractive index was 6 to 9% too high, partly because their relaxed cells are denser than the measured ones."}, "notes": ["Local fields, which are strong in a molecule or a molecular ion, would lower the index most along its bonds, and can halve the birefringence, though they hardly changed a carbonate's.", "The onsets rest on HSE06's gap, which is too narrow in such crystals, and leave out excitons, which lower a real edge and so take back much of that error, or reverse it. In our two tests, that gap lay 0.3 and 0.4 eV above the measured edge of absorption.", "The remaining notes are on the crystal's structure and ground state.", "In a crystal of molecules, the gap in r²SCAN+rVV10 was typically 35 to 45% narrower than by G₀W₀ in our tests."], "structure": {"cell": {"a": 6.947, "b": 10.56, "c": 8.982, "beta": 93.19}, "sites": [["C", "4e", 0.0452, 0.2305, 0.1183], ["C", "4e", 0.2482, 0.6652, 0.7303], ["C", "4e", 0.2958, 0.1341, 0.9889], ["C", "4e", 0.3546, 0.5932, 0.8545], ["H", "4e", 0.133, 0.6053, 0.6815], ["H", "4e", 0.2817, 0.2044, 0.9002], ["H", "4e", 0.3185, 0.0402, 0.9433], ["H", "4e", 0.3465, 0.686, 0.6424], ["H", "4e", 0.412, 0.1604, 0.0694], ["H", "4e", 0.4931, 0.06, 0.3943], ["O", "4e", 0.1176, 0.3752, 0.5628], ["O", "4e", 0.3813, 0.6337, 0.9818], ["O", "4e", 0.4179, 0.0162, 0.3092], ["S", "4e", 0.1272, 0.1254, 0.6009], ["S", "4e", 0.155, 0.6848, 0.2836]], "relaxed_in": "r²SCAN+rVV10", "starting_structure": "a measured one from the Crystallography Open Database"}, "values": {"refractive_index_at_long_wavelengths": 1.77, "electronic_permittivity": 3.15, "refractive_index_at_589_nm": 1.82, "refractive_index_at_589_nm_by_polarisation": {"at 38° from c": 1.65, "at 35° from a": 1.86, "along b": 1.93}, "birefringence_at_long_wavelengths": 0.245, "birefringence_at_589_nm": 0.285, "abbe_number": 23, "onset_of_direct_absorption_at_1_per_μm_eV": 4.18, "onset_above_band_gap_eV": 0.0, "onset_of_direct_absorption_at_10_per_μm_eV": 4.32, "direct_absorption_at_589_nm_per_μm": 0, "efficiency_of_an_ideal_solar_cell_0.5_μm_thick_by_direct_absorption_percent": 0.0}, "ground_state": {"method": "r²SCAN+rVV10", "program": "dft", "energy_above_hull_meV_per_atom": 212, "magnetic_order": "none"}, "notes_on_the_results": {"notes": ["Every transition is moved up by 0.87 eV, which makes the least direct gap 4.18 eV, as in HSE06. That is also its band gap.", "The transition across r²SCAN+rVV10's least direct gap, at Γ, is weak: its Kane energy 2|p|²/m is 0.28 eV, as a mean over polarisations. That is summed over the 2 transitions within about 0.03 eV of the lowest. The first transition at that point whose mean Kane energy is 1 eV or more lies 0.17 eV higher.", "Some polarisation reaches 1 per μm at 4.18 eV, and at 4.31 eV all of them do, a spread of 0.13 eV. The first polarisation lies along b and the last at 38° from a, 90° apart.", "Up to 11 eV, the mean ε₂, smoothed by 0.1 eV, has 6 peaks, of which the lowest in energy and the most prominent are 2.2 at 4.5 eV, 1.9 at 6.1 eV, 3.2 at 8.1 eV and 3.4 at 9.7 eV.", "The remaining notes are on the crystal's structure and ground state.", "Its volume ends 5% smaller than in the measured structure from which it began. The calculation leaves out thermal and zero-point expansion."]}, "run_times": {"this_property": ["HSE06 single point with band energies (60 atoms, 12 k-points, bands at 7 k-points): 35 s on 32 vCPUs (Intel Xeon).", "r²SCAN+rVV10 single point with independent-particle optics (60 atoms, 36 k-points, 257 bands, k·p interpolation between the k-points): 31 s on 16 vCPUs (AMD EPYC).", "r²SCAN+rVV10 single point with independent-particle optics (60 atoms, 36 k-points, 1 k-point for the optics, 87 empty bands): 17 s on 16 vCPUs (AMD EPYC).", "Together these used 31 vCPU-minutes."]}}